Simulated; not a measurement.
{"formula": "La3Pt2Sn4", "space_group": "C2/m", "property": "relaxed structure and formation energy", "method": {"name": "r²SCAN", "program": "dft", "known_error": "On alloys and other crystals with few anions or none in our tests, it missed measured formation enthalpies by 0.05 eV per atom and volumes by 1.5% on average. Its competing phases and elements may have used any of our builds. Put on one zero, their energies agreed within 0.13 meV per atom in nine of ten, but about one magnetic run in fifty ended in another state."}, "notes": ["A learned potential took the relaxation's first steps, and DFT finished it. No distortion of lower symmetry was looked for, except any that an order of spins or orbitals brings, so the crystal may be unstable against one.", "The values with spin–orbit coupling rest on a further run, with no atom moved. All the others leave it out.", "The hull is built from a list of measured and predicted phases of these elements, in the same method. Most of those were relaxed by a learned potential and then loosely by DFT, which in a few left the potential's cell as it was.", "In our tests the cohesive energies of 22 transition metals missed by 0.4 eV per atom on average, and a compound carries its elements' errors in proportion.", "The states at the Fermi level are averaged over about 0.1 eV.", "A label such as La1 counts that element's sites, in the structure's order.", "The formation energy is relative to double hcp La, fcc Pt and grey Sn.", "Our list of phases has no other structure of this formula, so none was compared.", "r²SCAN puts grey tin, the reference for Sn, about 0.1 eV per atom too far below white tin, the metal (against the real difference in Mehl et al., arXiv:2010.07168). So a metal's formation energy can be about 0.1 eV too high for each Sn atom, as our fit to measured intermetallics also finds, with a wide scatter. That changes its energy above the hull only where elemental Sn is a competing phase."], "structure": {"cell": {"a": 11.313, "b": 4.825, "c": 9.134, "beta": 106.92}, "sites": [["La", "2a", 0, 0, 0], ["La", "4i", 0.3691, 0, 0.314], ["Pt", "4i", 0.3461, 0, 0.6704], ["Sn", "4i", 0.1073, 0, 0.4232], ["Sn", "4i", 0.2857, 0, 0.9293]], "relaxed_in": "r²SCAN", "before_relaxation": {"source": "a calculated one from the Alexandria database", "space_group": "C2/m", "cell": {"a": 11.3, "b": 4.86, "c": 9.157, "beta": 108.11}, "sites": [["La", "2a", 0, 0, 0], ["La", "4i", 0.3667, 0, 0.3151], ["Pt", "4i", 0.3447, 0, 0.6692], ["Sn", "4i", 0.1029, 0, 0.4182], ["Sn", "4i", 0.2878, 0, 0.931]]}}, "values": {"formation_energy_eV_per_atom": -0.971, "energy_above_hull_meV_per_atom": 52, "cohesive_energy_eV_per_atom": 4.99, "band_gap_eV": 0.0, "states_at_fermi_level_per_eV_per_atom": 0.59, "unenhanced_sommerfeld_coefficient_mJ_per_K2_per_mol_of_atoms": 1.39, "density_g_per_cm3": 8.92, "volume_Å3_per_atom": 26.5, "magnetic_order": "none", "formation_energy_with_spin_orbit_eV_per_atom": -0.962, "band_gap_with_spin_orbit_eV": 0.0, "states_at_fermi_level_with_spin_orbit_per_eV_per_atom": 0.58, "dimensions_of_bonding": 3, "is_polar": false, "nearest_neighbours_Å": {"Pt–Sn": 2.65, "La–Pt": 3.18, "La–Sn": 3.35}, "neighbours": {"La1": "8 Sn (4 at 3.35, 2 at 3.48 and 2 at 3.70 Å) and 4 Pt at 3.86 Å", "La2": "4 Pt (1 at 3.18, 1 at 3.34 and 2 at 3.46 Å), 8 Sn at 3.36 to 3.54 Å and 1 La at 3.80 Å", "Pt": "4 Sn (1 at 2.65, 2 at 2.66 and 1 at 2.97 Å) and 6 La at 3.18 to 3.86 Å", "Sn1": "3 Pt (2 at 2.66 and 1 at 2.97 Å), 1 Sn at 3.14 Å and 6 La at 3.36 to 3.70 Å", "Sn2": "1 Pt at 2.65 Å, 2 Sn at 2.96 Å and 6 La at 3.35 to 3.48 Å"}, "lowest_mixture_of_other_formulas": [{"formula": "LaPtSn", "space_group": "P-62m", "share_of_atoms": 0.5, "formation_energy_eV_per_atom": -1.159, "structure_is_from": "the Materials Project"}, {"formula": "La2Sn3", "space_group": "P-1", "share_of_atoms": 0.278, "formation_energy_eV_per_atom": -0.837, "structure_is_from": "the Materials Project"}, {"formula": "LaPtSn2", "space_group": "Immm", "share_of_atoms": 0.222, "formation_energy_eV_per_atom": -0.95, "structure_is_from": "Alexandria"}], "energy_above_that_mixture_meV_per_atom": 52}, "notes_on_the_results": {"notes": ["No lower state came from starting with parallel or opposed spins."]}, "run_times": {"relaxation_and_ground_state": ["The learned potential PET-MAD, first guess at the structure, which DFT may not use (9 atoms): 17 s on 4 vCPUs (Intel Xeon).", "r²SCAN single point, 3 runs (9 atoms): from 11 s (144 k-points, light settings) to 18 s (160 k-points, light settings) on 4 vCPUs (Intel Xeon), summing to 45 s.", "r²SCAN single point, 9 runs: from 6 s (9 atoms, 144 k-points, spin-polarised, light settings) to 24 s (18 atoms, 80 k-points, spin-polarised, light settings) on 16 vCPUs (Intel Xeon), summing to 2.1 min.", "r²SCAN relaxation (9 atoms, 180 k-points, 6 steps): 20 s on 16 vCPUs (Intel Xeon).", "r²SCAN single point with band energies (9 atoms, 192 k-points, bands at 282 k-points): 24 s on 16 vCPUs (Intel Xeon).", "r²SCAN single point with density of states (9 atoms, 100 k-points, 800-point k-mesh for the density of states): 23 s on 16 vCPUs (Intel Xeon).", "r²SCAN+SOC single point with density of states (9 atoms, 100 k-points, 800-point k-mesh for the density of states): 77 s on 16 vCPUs (Intel Xeon).", "Together these used 76 vCPU-minutes."]}}